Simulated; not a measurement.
{"formula": "ZnTe", "space_group": "F-43m", "property": "the elastic constants, and the bulk, shear and Young's moduli, in HSE06+D3", "method": {"name": "small strains in HSE06, starting from the crystal as relaxed in HSE06+D3", "program": "dft", "run_in": "HSE06+D3", "as_run": ["The DFT code strained the relaxed crystal in HSE06+D3. Its stresses are corrected for a coarse k-mesh by runs of r²SCAN+rVV10."], "in_general": "The crystal is relaxed in HSE06, with D3 dispersion if its ground state is in HSE06+D3 or has layers, chains or molecules, and strained slightly along each independent direction, in its magnetic order. Each cell's atoms are relaxed on a coarse k-mesh, and r²SCAN's change of stress on a fine one corrects for that, except in magnetic, correlated or nearly gapless insulators. The moduli are Hill's means at 0 K. The DFT code relaxes the crystal and each strained cell's atoms, and gives the stresses. Our own scripts combine them and fit the constants."}, "notes": ["The DFT code strained the relaxed crystal in HSE06+D3. Its stresses are corrected for a coarse k-mesh by runs of r²SCAN+rVV10."], "structure": {"cell": {"a": 6.044}, "sites": [["Zn", "4a", 0, 0, 0], ["Te", "4c", 0.25, 0.25, 0.25]], "relaxed_in": "HSE06+D3", "starting_structure": "a measured one from the Crystallography Open Database"}, "values": {"bulk_modulus_in_HSE06+D3_in_GPa": 54, "shear_modulus_in_HSE06+D3_in_GPa": 25, "Young's_modulus_in_HSE06+D3_in_GPa": 65}, "notes_on_the_results": {"notes": ["Elastic constants in GPa (atoms relaxed under strains of about 1%): C₁₁ = 75.3, C₁₂ = 43.7, C₄₄ = 34.1.", "A polycrystal, by Hill's mean: bulk modulus 54.3 GPa, shear modulus 25.0 GPa, Young's modulus 65.1 GPa, Poisson's ratio 0.30.", "Held at the hybrid's lattice and not its own, and with its atoms relaxed, r²SCAN+rVV10 gives a bulk modulus of 56.8 GPa and a shear modulus of 25.4 GPa."]}, "run_times": {"this_calculation": ["r²SCAN+rVV10 relaxation in a fixed cell for the elastic constants, 3 runs (2 atoms, 7×7×7 k-mesh): from 5 s (1 step) to 37 s (3 steps) on 4 vCPUs (Intel Xeon), summing to 54 s.", "HSE06+D3 relaxation in a fixed cell for the elastic constants, 2 runs (2 atoms, 5×5×5 k-mesh, 2 steps): 25 to 61 s each on 16 vCPUs (Intel Xeon).", "r²SCAN+rVV10 single point for the elastic constants, 4 runs (2 atoms): from 3 s (5×5×5 k-mesh) to 4 s (7×7×7 k-mesh) on 4 vCPUs (Intel Xeon), summing to 15 s.", "Together these used 28 vCPU-minutes."]}}